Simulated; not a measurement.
{"formula": "BaFe2S3", "space_group": "Pm", "property": "a calculation that gave no result", "of": {"calculation": "the electrons' response", "settings": {"functional": "hse06"}}, "method": {"name": "the electrons' response in HSE06, for the crystal as relaxed in r²SCAN", "program": "dft"}, "notes": ["The remaining notes are on the crystal's structure and ground state.", "The crystal's structure is within 0.1 Å of space group Amm2.", "r²SCAN can choose the wrong magnetic order, or give one to a crystal that really has none."], "caution": "The crystal's structure or ground state is in some doubt; see the notes after the results.", "structure": {"cell": {"a": 7.314, "b": 5.238, "c": 7.32, "beta": 106}, "sites": [["Ba", "1a", 0, 0, 0], ["Ba", "1b", 0.3894, 0.5, 0.6129], ["Fe", "2c", 0.5454, 0.2394, 0.1621], ["Fe", "2c", 0.8427, 0.2397, 0.4551], ["S", "1a", 0.105, 0, 0.4717], ["S", "1a", 0.5231, 0, 0.8986], ["S", "1a", 0.5645, 0, 0.4422], ["S", "1b", 0.2905, 0.5, 0.1378], ["S", "1b", 0.8065, 0.5, 0.1934], ["S", "1b", 0.871, 0.5, 0.711]], "relaxed_in": "r²SCAN", "starting_structure": "a measured one from the Crystallography Open Database"}, "ground_state": {"method": "r²SCAN", "program": "dft", "energy_above_hull_meV_per_atom": 0, "magnetic_order": "antiferromagnetic"}, "notes_on_the_results": {"notes": ["The electrons, or their response, did not reach self-consistency.", "The remaining notes are on the crystal's structure and ground state.", "The crystal's relaxation began in space group Cmcm with 12 atoms in the primitive cell, and didn't keep that symmetry.", "Without a U, the gap in r²SCAN of a compound with moments on an open d shell can be several times too narrow."]}, "run_times": {"this_calculation": ["HSE06 single point (24 atoms, 18 k-points, spin-polarised): 2.4 min on 16 vCPUs (AMD EPYC).", "HSE06 DFPT permittivity and Born charges with their ground state, stopped by an error, 2 runs (24 atoms, 18 k-points, spin-polarised): 66 to 75 min each on 32 vCPUs (AMD EPYC).", "Together these used 76 vCPU-hours."]}}